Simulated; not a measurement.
{"material": "amorphous Hf₂In₂O₇ on GaN", "family": "amorphous insulators on GaN and silicon carbide", "design": {"channel": "GaN", "host": "In", "guest": "Hf", "share": 0.5, "nitrogen": 0}, "what": "one periodic stack of amorphous Hf₂In₂O₇ and GaN(0001), with two interfaces", "formula": "Ga120Hf20In20H18N120O79", "method": "Quenched from the melt with the learned potential PET-MAD, and partly relaxed in r²SCAN with the channel's inner planes held. The barriers use this stack's line-up, HSE06 edges for the channel, and dielectric-dependent PBE0 edges for the vibrating glass. The channel is two mirrored halves, whose backs are capped with hydrogen and face each other across a gap.", "check_against_measurements": {"summary": "Barriers for holes were compared with 18 photoemission values from three groups, mostly of simple oxides on GaN. A change of insulator within one group's values was 0.63 eV off, against 1.03 eV for predicting no change, but among the metal oxides alone it was hardly better than predicting no change. Barriers for electrons failed the same check (1.6 eV off, no better than no change), and oxynitrides, the interface's own dipole and the other properties are unchecked.", "properties": {"barrier for holes": {"bar": "missed, with an error in a change of 0.63 eV, where 0.5 was allowed and predicting no change gives 1.03", "least_change_taken_as_resolved": "0.65 eV"}}, "failed": {"barrier for electrons": "an error in a change of 1.63 eV, against a bar of 0.50 and 1.60 for predicting no change"}}, "known_limit": "Against 12 measured cases on GaN and SiC, ten of this method's conduction edges were within about 0.8 eV, as often high as low. MgO's was about 3 eV too low, and that of an oxide of Al and Ti 1.5 eV too high. So a change in the barrier for electrons between insulators was no better than predicting none.", "caveats": ["By our own rule, a cell is partly crystallised if its cations' strongest Bragg peak is over half a perfect crystal's. Glassy ones have 0.15 to 0.4 of it, and some lie between.", "The hybrid's gaps of these glasses can miss those of real films by about 2 eV either way. Silica's is 9.9 eV against a measured 8.9 (Afanas'ev and Stesmans, 2000), and MgO's barriers on GaN are 2.3 eV for holes and 0.1 for electrons, against a measured 1.2 and 2.8 (Supardan and colleagues, 2019)."], "against_photoemission": "This very pair wasn't compared. In the check's HfO₂ on GaN, the barrier for holes is 0.31 eV above the median of 2 series of measurements (whose values span 1.3 eV). This design may miss by another amount.", "quench_ps": 13.8, "partly_crystallised": false, "strongest_bragg_peak_of_the_cations": 0.392, "barriers_ev": {"electrons": -0.35, "holes": 1.443}, "r2scan_gap_at_one_k_point_ev": 2.261, "largest_force_left_ev_angstrom": 0.074, "structure_from_learned_potential": {"lattice_angstrom": [[9.567, 5.524, 0.0], [-9.567, 5.524, 0.0], [0.0, 0.0, 44.812]], "sites_fractional": [["Ga", 0.9988, 0.4956, 0.6265], ["Ga", 0.1689, 0.8335, 0.6271], ["Ga", 0.9996, 0.0013, 0.6266], ["Ga", 0.1675, 0.3335, 0.6246], ["Ga", 0.3374, 0.6656, 0.6276], ["Ga", 0.3321, 0.1642, 0.6241], ["Ga", 0.5009, 0.4974, 0.6248], ["Ga", 0.6699, 0.8375, 0.625], ["Ga", 0.4968, 0.9996, 0.6267], ["Ga", 0.6661, 0.3302, 0.6259], ["Ga", 0.8364, 0.6651, 0.6276], ["Ga", 0.8331, 0.1664, 0.6258], ["N", 0.1676, 0.6638, 0.6134], ["N", 0.3324, 0.9982, 0.611], ["N", 0.1658, 0.1659, 0.6111], ["N", 0.3346, 0.5004, 0.6112], ["N", 0.4992, 0.8337, 0.6121], ["N", 0.5005, 0.3314, 0.6111], ["N", 0.6695, 0.6673, 0.6126], ["N", 0.8346, 0.0018, 0.611], ["N", 0.665, 0.1631, 0.6117], ["N", 0.8349, 0.4985, 0.6116], ["N", 0.0018, 0.8337, 0.6129], ["N", 1.0, 0.3322, 0.6115], ["Ga", 0.1669, 0.6662, 0.5692], ["Ga", 0.3333, 0.9993, 0.568], ["Ga", 0.1661, 0.1662, 0.568], ["Ga", 0.3334, 0.5005, 0.5681], ["Ga", 0.4995, 0.8334, 0.5686], ["Ga", 0.5004, 0.3331, 0.5679], ["Ga", 0.6678, 0.6669, 0.5686], ["Ga", 0.8338, 0.0005, 0.568], ["Ga", 0.6663, 0.166, 0.5684], ["Ga", 0.8338, 0.5, 0.5685], ["Ga", 0.0003, 0.8333, 0.569], ["Ga", 0.9997, 0.3333, 0.5681], ["N", 0.0, 0.5, 0.5539], ["N", 0.1667, 0.8333, 0.5539], ["N", 0.0, 0.0, 0.5539], ["N", 0.1667, 0.3333, 0.5539], ["N", 0.3333, 0.6667, 0.5539], ["N", 0.3333, 0.1667, 0.5539], ["N", 0.5, 0.5, 0.5539], ["N", 0.6667, 0.8333, 0.5539], ["N", 0.5, 0.0, 0.5539], ["N", 0.6667, 0.3333, 0.5539], ["N", 0.8333, 0.6667, 0.5539], ["N", 0.8333, 0.1667, 0.5539], ["Ga", 0.0, 0.5, 0.5102], ["Ga", 0.1667, 0.8333, 0.5102], ["Ga", 0.0, 0.0, 0.5102], ["Ga", 0.1667, 0.3333, 0.5102], ["Ga", 0.3333, 0.6667, 0.5102], ["Ga", 0.3333, 0.1667, 0.5102], ["Ga", 0.5, 0.5, 0.5102], ["Ga", 0.6667, 0.8333, 0.5102], ["Ga", 0.5, 0.0, 0.5102], ["Ga", 0.6667, 0.3333, 0.5102], ["Ga", 0.8333, 0.6667, 0.5102], ["Ga", 0.8333, 0.1667, 0.5102], ["N", 0.1667, 0.6667, 0.4959], ["N", 0.3333, 1.0, 0.4959], ["N", 0.1667, 0.1667, 0.4959], ["N", 0.3333, 0.5, 0.4959], ["N", 0.5, 0.8333, 0.4959], ["N", 0.5, 0.3333, 0.4959], ["N", 0.6667, 0.6667, 0.4959], ["N", 0.8333, 1.0, 0.4959], ["N", 0.6667, 0.1667, 0.4959], ["N", 0.8333, 0.5, 0.4959], ["N", 0.0, 0.8333, 0.4959], ["N", 1.0, 0.3333, 0.4959], ["Ga", 0.1667, 0.6667, 0.4522], ["Ga", 0.3333, 1.0, 0.4522], ["Ga", 0.1667, 0.1667, 0.4522], ["Ga", 0.3333, 0.5, 0.4522], ["Ga", 0.5, 0.8333, 0.4522], ["Ga", 0.5, 0.3333, 0.4522], ["Ga", 0.6667, 0.6667, 0.4522], ["Ga", 0.8333, 1.0, 0.4522], ["Ga", 0.6667, 0.1667, 0.4522], ["Ga", 0.8333, 0.5, 0.4522], ["Ga", 0.0, 0.8333, 0.4522], ["Ga", 1.0, 0.3333, 0.4522], ["N", 0.0, 0.5, 0.438], ["N", 0.1667, 0.8333, 0.438], ["N", 0.0, 0.0, 0.438], ["N", 0.1667, 0.3333, 0.438], ["N", 0.3333, 0.6667, 0.438], ["N", 0.3333, 0.1667, 0.438], ["N", 0.5, 0.5, 0.438], ["N", 0.6667, 0.8333, 0.438], ["N", 0.5, 0.0, 0.438], ["N", 0.6667, 0.3333, 0.438], ["N", 0.8333, 0.6667, 0.438], ["N", 0.8333, 0.1667, 0.438], ["Ga", 0.0, 0.5, 0.3943], ["Ga", 0.1667, 0.8333, 0.3943], ["Ga", 0.0, 0.0, 0.3943], ["Ga", 0.1667, 0.3333, 0.3943], ["Ga", 0.3333, 0.6667, 0.3943], ["Ga", 0.3333, 0.1667, 0.3943], ["Ga", 0.5, 0.5, 0.3943], ["Ga", 0.6667, 0.8333, 0.3943], ["Ga", 0.5, 0.0, 0.3943], ["Ga", 0.6667, 0.3333, 0.3943], ["Ga", 0.8333, 0.6667, 0.3943], ["Ga", 0.8333, 0.1667, 0.3943], ["N", 0.1667, 0.6667, 0.38], ["N", 0.3333, 1.0, 0.38], ["N", 0.1667, 0.1667, 0.38], ["N", 0.3333, 0.5, 0.38], ["N", 0.5, 0.8333, 0.38], ["N", 0.5, 0.3333, 0.38], ["N", 0.6667, 0.6667, 0.38], ["N", 0.8333, 1.0, 0.38], ["N", 0.6667, 0.1667, 0.38], ["N", 0.8333, 0.5, 0.38], ["N", 0.0, 0.8333, 0.38], ["N", 1.0, 0.3333, 0.38], ["H", 0.3333, 1.0, 0.3572], ["H", 0.1667, 0.1667, 0.3572], ["H", 0.3333, 0.5, 0.3572], ["H", 0.5, 0.8333, 0.3572], ["H", 0.6667, 0.6667, 0.3572], ["H", 0.6667, 0.1667, 0.3572], ["H", 0.8333, 0.5, 0.3572], ["H", 0.0, 0.8333, 0.3572], ["H", 1.0, 0.3333, 0.3572], ["Ga", 0.0015, 0.4994, 0.9999], ["Ga", 0.1641, 0.8317, 0.0006], ["Ga", 0.9977, 0.998, 0.0035], ["Ga", 0.1676, 0.3284, 0.9993], ["Ga", 0.3333, 0.6635, 0.0003], ["Ga", 0.3321, 0.1628, 0.0017], ["Ga", 0.5008, 0.4968, 0.0004], ["Ga", 0.667, 0.8321, 0.0001], ["Ga", 0.4986, 0.9975, 0.9998], ["Ga", 0.6679, 0.3324, 0.9994], ["Ga", 0.8347, 0.6652, 0.9993], ["Ga", 0.8335, 0.1658, 0.9982], ["N", 0.1676, 0.6638, 0.0143], ["N", 0.3338, 0.9978, 0.0149], ["N", 0.1667, 0.1647, 0.0157], ["N", 0.3332, 0.4966, 0.0138], ["N", 0.4998, 0.8307, 0.0143], ["N", 0.501, 0.3314, 0.0143], ["N", 0.6673, 0.6646, 0.0139], ["N", 0.8294, 0.9995, 0.0147], ["N", 0.6664, 0.1654, 0.0134], ["N", 0.8343, 0.4989, 0.014], ["N", 0.9969, 0.8298, 0.0153], ["N", 0.0009, 0.3314, 0.0134], ["Ga", 0.1668, 0.6661, 0.0578], ["Ga", 0.3336, 0.9996, 0.0581], ["Ga", 0.1671, 0.1671, 0.0585], ["Ga", 0.3331, 0.4994, 0.0576], ["Ga", 0.5001, 0.8331, 0.0578], ["Ga", 0.5006, 0.3333, 0.0579], ["Ga", 0.6673, 0.6667, 0.0576], ["Ga", 0.8322, 0.0003, 0.0581], ["Ga", 0.6669, 0.1666, 0.0572], ["Ga", 0.8336, 0.5, 0.0576], ["Ga", 0.9995, 0.8322, 0.0583], ["Ga", 0.0, 0.3329, 0.0572], ["N", 0.0, 0.5, 0.0722], ["N", 0.1667, 0.8333, 0.0722], ["N", 0.0, 0.0, 0.0722], ["N", 0.1667, 0.3333, 0.0722], ["N", 0.3333, 0.6667, 0.0722], ["N", 0.3333, 0.1667, 0.0722], ["N", 0.5, 0.5, 0.0722], ["N", 0.6667, 0.8333, 0.0722], ["N", 0.5, 0.0, 0.0722], ["N", 0.6667, 0.3333, 0.0722], ["N", 0.8333, 0.6667, 0.0722], ["N", 0.8333, 0.1667, 0.0722], ["Ga", 0.0, 0.5, 0.1159], ["Ga", 0.1667, 0.8333, 0.1159], ["Ga", 0.0, 0.0, 0.1159], ["Ga", 0.1667, 0.3333, 0.1159], ["Ga", 0.3333, 0.6667, 0.1159], ["Ga", 0.3333, 0.1667, 0.1159], ["Ga", 0.5, 0.5, 0.1159], ["Ga", 0.6667, 0.8333, 0.1159], ["Ga", 0.5, 0.0, 0.1159], ["Ga", 0.6667, 0.3333, 0.1159], ["Ga", 0.8333, 0.6667, 0.1159], ["Ga", 0.8333, 0.1667, 0.1159], ["N", 0.1667, 0.6667, 0.1302], ["N", 0.3333, 1.0, 0.1302], ["N", 0.1667, 0.1667, 0.1302], ["N", 0.3333, 0.5, 0.1302], ["N", 0.5, 0.8333, 0.1302], ["N", 0.5, 0.3333, 0.1302], ["N", 0.6667, 0.6667, 0.1302], ["N", 0.8333, 1.0, 0.1302], ["N", 0.6667, 0.1667, 0.1302], ["N", 0.8333, 0.5, 0.1302], ["N", 0.0, 0.8333, 0.1302], ["N", 1.0, 0.3333, 0.1302], ["Ga", 0.1667, 0.6667, 0.1739], ["Ga", 0.3333, 1.0, 0.1739], ["Ga", 0.1667, 0.1667, 0.1739], ["Ga", 0.3333, 0.5, 0.1739], ["Ga", 0.5, 0.8333, 0.1739], ["Ga", 0.5, 0.3333, 0.1739], ["Ga", 0.6667, 0.6667, 0.1739], ["Ga", 0.8333, 1.0, 0.1739], ["Ga", 0.6667, 0.1667, 0.1739], ["Ga", 0.8333, 0.5, 0.1739], ["Ga", 0.0, 0.8333, 0.1739], ["Ga", 1.0, 0.3333, 0.1739], ["N", 0.0, 0.5, 0.1882], ["N", 0.1667, 0.8333, 0.1882], ["N", 0.0, 0.0, 0.1882], ["N", 0.1667, 0.3333, 0.1882], ["N", 0.3333, 0.6667, 0.1882], ["N", 0.3333, 0.1667, 0.1882], ["N", 0.5, 0.5, 0.1882], ["N", 0.6667, 0.8333, 0.1882], ["N", 0.5, 0.0, 0.1882], ["N", 0.6667, 0.3333, 0.1882], ["N", 0.8333, 0.6667, 0.1882], ["N", 0.8333, 0.1667, 0.1882], ["Ga", 0.0, 0.5, 0.2318], ["Ga", 0.1667, 0.8333, 0.2318], ["Ga", 0.0, 0.0, 0.2318], ["Ga", 0.1667, 0.3333, 0.2318], ["Ga", 0.3333, 0.6667, 0.2318], ["Ga", 0.3333, 0.1667, 0.2318], ["Ga", 0.5, 0.5, 0.2318], ["Ga", 0.6667, 0.8333, 0.2318], ["Ga", 0.5, 0.0, 0.2318], ["Ga", 0.6667, 0.3333, 0.2318], ["Ga", 0.8333, 0.6667, 0.2318], ["Ga", 0.8333, 0.1667, 0.2318], ["N", 0.1667, 0.6667, 0.2461], ["N", 0.3333, 1.0, 0.2461], ["N", 0.1667, 0.1667, 0.2461], ["N", 0.3333, 0.5, 0.2461], ["N", 0.5, 0.8333, 0.2461], ["N", 0.5, 0.3333, 0.2461], ["N", 0.6667, 0.6667, 0.2461], ["N", 0.8333, 1.0, 0.2461], ["N", 0.6667, 0.1667, 0.2461], ["N", 0.8333, 0.5, 0.2461], ["N", 0.0, 0.8333, 0.2461], ["N", 1.0, 0.3333, 0.2461], ["H", 0.3333, 1.0, 0.2689], ["H", 0.1667, 0.1667, 0.2689], ["H", 0.3333, 0.5, 0.2689], ["H", 0.5, 0.8333, 0.2689], ["H", 0.6667, 0.6667, 0.2689], ["H", 0.6667, 0.1667, 0.2689], ["H", 0.8333, 0.5, 0.2689], ["H", 0.0, 0.8333, 0.2689], ["H", 1.0, 0.3333, 0.2689], ["O", 0.1594, 0.3054, 0.9583], ["Hf", 0.4998, 0.6554, 0.935], ["O", 0.1464, 0.2505, 0.7182], ["O", 0.843, 0.0631, 0.7181], ["O", 0.3241, 0.1595, 0.6654], ["O", 0.2521, 0.1887, 0.8157], ["O", 0.4216, 0.5403, 0.8984], ["O", 0.6677, 0.8221, 0.9582], ["O", 0.54, 0.0788, 0.7266], ["O", 0.285, 0.3249, 0.7737], ["O", 0.2813, 0.8352, 0.7251], ["O", 0.0413, 0.1917, 0.9088], ["In", 0.749, 0.1352, 0.8201], ["Hf", 0.8396, 0.5024, 0.9327], ["In", 0.4889, 0.3239, 0.9347], ["O", 0.5084, 0.8269, 0.908], ["O", 0.7964, 0.4562, 0.8462], ["O", 0.0525, 0.9295, 0.9124], ["Hf", 0.3369, 0.016, 0.6963], ["Hf", 0.1434, 0.3105, 0.8097], ["O", 0.7214, 0.1359, 0.7739], ["Hf", 0.9218, 0.9231, 0.7051], ["O", 0.2735, 0.9879, 0.8511], ["In", 0.1945, 0.1282, 0.7496], ["O", 0.4924, 0.9834, 0.9586], ["O", 0.8703, 0.3687, 0.9049], ["Hf", 0.939, 0.1079, 0.8707], ["In", 0.2454, 0.6856, 0.8123], ["Hf", 0.3282, 0.3199, 0.6905], ["O", 0.587, 0.5415, 0.7852], ["In", 0.6566, 0.0203, 0.6925], ["O", 0.9393, 0.6334, 0.8961], ["Hf", 0.9861, 0.4773, 0.8669], ["O", 0.3628, 0.4764, 0.8233], ["O", 0.6927, 0.7106, 0.905], ["O", 0.9743, 0.9849, 0.751], ["O", 0.3994, 0.8863, 0.7971], ["O", 0.6168, 0.6645, 0.8467], ["O", 0.8935, 0.2604, 0.8534], ["In", 0.2804, 0.481, 0.7484], ["O", 0.3198, 0.2128, 0.9041], ["O", 0.144, 0.4969, 0.8933], ["O", 0.9812, 0.0058, 0.6667], ["O", 0.5105, 0.2385, 0.7822], ["Hf", 0.8322, 0.029, 0.7657], ["O", 0.4776, 0.306, 0.8472], ["O", 0.8385, 0.1764, 0.6672], ["O", 0.3729, 0.6573, 0.7766], ["O", 0.1163, 0.9444, 0.7129], ["O", 0.5353, 0.8215, 0.7181], ["Hf", 0.9872, 0.4776, 0.7537], ["Hf", 0.6308, 0.8142, 0.8746], ["O", 0.2185, 0.9853, 0.7746], ["Hf", 0.2944, 0.5123, 0.8656], ["O", 0.6657, 0.8487, 0.6661], ["O", 0.1534, 0.8269, 0.9609], ["Hf", 0.449, 0.3606, 0.805], ["In", 0.0894, 0.8074, 0.7502], ["O", 0.5573, 0.1019, 0.837], ["O", 0.6521, 0.425, 0.9024], ["O", 0.3542, 0.6634, 0.6695], ["In", 0.1812, 0.6676, 0.6916], ["In", 0.5421, 0.6884, 0.8056], ["O", 0.8923, 0.7222, 0.7739], ["Hf", 0.5336, 0.6773, 0.691], ["O", 0.3471, 0.6665, 0.958], ["In", 0.3705, 0.0506, 0.807], ["O", 0.0893, 0.3947, 0.775], ["Hf", 0.073, 0.8327, 0.8742], ["Hf", 0.0029, 0.29, 0.6956], ["O", 0.9494, 0.1387, 0.8025], ["Hf", 0.1494, 0.126, 0.9351], ["In", 0.6365, 0.2728, 0.8694], ["O", 0.6805, 0.3373, 0.6661], ["O", 0.3241, 0.1713, 0.9607], ["In", 0.7353, 0.594, 0.871], ["O", 0.1366, 0.4895, 0.7188], ["O", 0.4293, 0.5019, 0.7186], ["O", 0.0895, 0.6786, 0.8441], ["O", 0.1658, 0.2906, 0.8574], ["O", 0.205, 0.8425, 0.6676], ["O", 0.5695, 0.1021, 0.8978], ["In", 0.0168, 0.3412, 0.9334], ["O", 0.9005, 0.7502, 0.8463], ["O", 0.9873, 0.4904, 0.9581], ["In", 0.7164, 0.6104, 0.7488], ["O", 0.989, 0.6204, 0.7223], ["O", 0.6697, 0.3524, 0.958], ["O", 0.7923, 0.9779, 0.9019], ["O", 0.7417, 0.9736, 0.847], ["O", 0.8356, 0.6606, 0.9573], ["O", 0.4834, 0.4898, 0.6659], ["In", 0.8555, 0.8413, 0.9348], ["In", 0.3066, 0.8225, 0.9384], ["O", 0.4132, 0.737, 0.8505], ["O", 0.0911, 0.6537, 0.7811], ["O", 0.8165, 0.4199, 0.7783], ["O", 0.1333, 0.48, 0.8325], ["O", 0.1673, 0.3307, 0.6662], ["O", 0.6826, 0.4317, 0.7263], ["O", 0.4904, 0.0138, 0.6683], ["O", 0.8316, 0.1739, 0.9569], ["O", 0.0549, 0.0196, 0.8609], ["O", 0.8499, 0.6485, 0.668], ["Hf", 0.8221, 0.4833, 0.6903], ["O", 0.7371, 0.7389, 0.7136], ["In", 0.6645, 0.0352, 0.9306], ["In", 0.4248, 0.933, 0.8706], ["In", 0.9128, 0.6242, 0.8112], ["O", 0.991, 0.0034, 0.9629], ["O", 0.8557, 0.3265, 0.7222], ["O", 0.3643, 0.1944, 0.7194], ["In", 0.4521, 0.8681, 0.7536], ["Hf", 0.2632, 0.1702, 0.8608], ["O", 0.6713, 0.8596, 0.7794], ["Hf", 0.6566, 0.2611, 0.7511], ["O", 0.2447, 0.8283, 0.8958], ["O", 0.4982, 0.498, 0.9583], ["O", 0.9994, 0.4803, 0.6693]]}, "structure_after_r2scan": {"lattice_angstrom": [[9.567, 5.524, 0.0], [-9.567, 5.524, 0.0], [0.0, 0.0, 44.812]], "sites_fractional": [["Ga", 0.9998, 0.4979, 0.6265], ["Ga", 0.1701, 0.8368, 0.627], ["Ga", 0.0003, 0.0033, 0.6266], ["Ga", 0.1686, 0.3358, 0.6245], ["Ga", 0.3382, 0.6679, 0.6274], ["Ga", 0.3332, 0.167, 0.6241], ["Ga", 0.5024, 0.5005, 0.6246], ["Ga", 0.6708, 0.8403, 0.6247], ["Ga", 0.498, 0.0021, 0.6267], ["Ga", 0.6675, 0.3325, 0.6261], ["Ga", 0.8371, 0.6673, 0.6271], ["Ga", 0.8345, 0.1689, 0.6258], ["N", 0.1686, 0.6666, 0.6136], ["N", 0.334, 0.0013, 0.6111], ["N", 0.1667, 0.1681, 0.6112], ["N", 0.3356, 0.5027, 0.6112], ["N", 0.4999, 0.836, 0.6121], ["N", 0.5019, 0.334, 0.6113], ["N", 0.6706, 0.6702, 0.6124], ["N", 0.836, 0.0044, 0.611], ["N", 0.6664, 0.1655, 0.6119], ["N", 0.8359, 0.5005, 0.6116], ["N", 0.0029, 0.8362, 0.6128], ["N", 0.0013, 0.3345, 0.6115], ["Ga", 0.167, 0.6666, 0.5691], ["Ga", 0.3336, 0.9998, 0.568], ["Ga", 0.1662, 0.1665, 0.568], ["Ga", 0.3336, 0.5008, 0.568], ["Ga", 0.4995, 0.8338, 0.5685], ["Ga", 0.5007, 0.3334, 0.5679], ["Ga", 0.6679, 0.6673, 0.5685], ["Ga", 0.834, 0.0009, 0.568], ["Ga", 0.6664, 0.1663, 0.5684], ["Ga", 0.8338, 0.5002, 0.5684], ["Ga", 0.0005, 0.8338, 0.5689], ["Ga", 0.9999, 0.3336, 0.5681], ["N", 0.0, 0.5, 0.5539], ["N", 0.1667, 0.8333, 0.5539], ["N", 0.0, 0.0, 0.5539], ["N", 0.1667, 0.3333, 0.5539], ["N", 0.3333, 0.6667, 0.5539], ["N", 0.3333, 0.1667, 0.5539], ["N", 0.5, 0.5, 0.5539], ["N", 0.6667, 0.8333, 0.5539], ["N", 0.5, 0.0, 0.5539], ["N", 0.6667, 0.3333, 0.5539], ["N", 0.8333, 0.6667, 0.5539], ["N", 0.8333, 0.1667, 0.5539], ["Ga", 0.0, 0.5, 0.5102], ["Ga", 0.1667, 0.8333, 0.5102], ["Ga", 0.0, 0.0, 0.5102], ["Ga", 0.1667, 0.3333, 0.5102], ["Ga", 0.3333, 0.6667, 0.5102], ["Ga", 0.3333, 0.1667, 0.5102], ["Ga", 0.5, 0.5, 0.5102], ["Ga", 0.6667, 0.8333, 0.5102], ["Ga", 0.5, 0.0, 0.5102], ["Ga", 0.6667, 0.3333, 0.5102], ["Ga", 0.8333, 0.6667, 0.5102], ["Ga", 0.8333, 0.1667, 0.5102], ["N", 0.1667, 0.6667, 0.4959], ["N", 0.3333, 1.0, 0.4959], ["N", 0.1667, 0.1667, 0.4959], ["N", 0.3333, 0.5, 0.4959], ["N", 0.5, 0.8333, 0.4959], ["N", 0.5, 0.3333, 0.4959], ["N", 0.6667, 0.6667, 0.4959], ["N", 0.8333, 1.0, 0.4959], ["N", 0.6667, 0.1667, 0.4959], ["N", 0.8333, 0.5, 0.4959], ["N", 0.0, 0.8333, 0.4959], ["N", 1.0, 0.3333, 0.4959], ["Ga", 0.1667, 0.6667, 0.4522], ["Ga", 0.3333, 1.0, 0.4522], ["Ga", 0.1667, 0.1667, 0.4522], ["Ga", 0.3333, 0.5, 0.4522], ["Ga", 0.5, 0.8333, 0.4522], ["Ga", 0.5, 0.3333, 0.4522], ["Ga", 0.6667, 0.6667, 0.4522], ["Ga", 0.8333, 1.0, 0.4522], ["Ga", 0.6667, 0.1667, 0.4522], ["Ga", 0.8333, 0.5, 0.4522], ["Ga", 0.0, 0.8333, 0.4522], ["Ga", 1.0, 0.3333, 0.4522], ["N", 0.0, 0.5, 0.438], ["N", 0.1667, 0.8333, 0.438], ["N", 0.0, 0.0, 0.438], ["N", 0.1667, 0.3333, 0.438], ["N", 0.3333, 0.6667, 0.438], ["N", 0.3333, 0.1667, 0.438], ["N", 0.5, 0.5, 0.438], ["N", 0.6667, 0.8333, 0.438], ["N", 0.5, 0.0, 0.438], ["N", 0.6667, 0.3333, 0.438], ["N", 0.8333, 0.6667, 0.438], ["N", 0.8333, 0.1667, 0.438], ["Ga", 0.0, 0.5, 0.3943], ["Ga", 0.1667, 0.8333, 0.3943], ["Ga", 0.0, 0.0, 0.3943], ["Ga", 0.1667, 0.3333, 0.3943], ["Ga", 0.3333, 0.6667, 0.3943], ["Ga", 0.3333, 0.1667, 0.3943], ["Ga", 0.5, 0.5, 0.3943], ["Ga", 0.6667, 0.8333, 0.3943], ["Ga", 0.5, 0.0, 0.3943], ["Ga", 0.6667, 0.3333, 0.3943], ["Ga", 0.8333, 0.6667, 0.3943], ["Ga", 0.8333, 0.1667, 0.3943], ["N", 0.1667, 0.6667, 0.38], ["N", 0.3333, 1.0, 0.38], ["N", 0.1667, 0.1667, 0.38], ["N", 0.3333, 0.5, 0.38], ["N", 0.5, 0.8333, 0.38], ["N", 0.5, 0.3333, 0.38], ["N", 0.6667, 0.6667, 0.38], ["N", 0.8333, 1.0, 0.38], ["N", 0.6667, 0.1667, 0.38], ["N", 0.8333, 0.5, 0.38], ["N", 0.0, 0.8333, 0.38], ["N", 1.0, 0.3333, 0.38], ["H", 0.3333, 1.0, 0.3572], ["H", 0.1667, 0.1667, 0.3572], ["H", 0.3333, 0.5, 0.3572], ["H", 0.5, 0.8333, 0.3572], ["H", 0.6667, 0.6667, 0.3572], ["H", 0.6667, 0.1667, 0.3572], ["H", 0.8333, 0.5, 0.3572], ["H", 0.0, 0.8333, 0.3572], ["H", 1.0, 0.3333, 0.3572], ["Ga", 0.0001, 0.5003, 0.9999], ["Ga", 0.1633, 0.8324, 0.0004], ["Ga", 0.9969, 0.9991, 0.0035], ["Ga", 0.1659, 0.3293, 0.9993], ["Ga", 0.3322, 0.6645, 0.0003], ["Ga", 0.3307, 0.1636, 0.0017], ["Ga", 0.4995, 0.4979, 0.0005], ["Ga", 0.6657, 0.833, 0.0002], ["Ga", 0.4975, 0.9983, 0.9999], ["Ga", 0.6667, 0.3335, 0.9994], ["Ga", 0.8335, 0.6667, 0.9994], ["Ga", 0.8322, 0.1667, 0.9983], ["N", 0.1666, 0.6645, 0.0143], ["N", 0.3327, 0.9987, 0.0149], ["N", 0.1656, 0.1659, 0.0156], ["N", 0.332, 0.4975, 0.0138], ["N", 0.4988, 0.8315, 0.0143], ["N", 0.4999, 0.3324, 0.0142], ["N", 0.6662, 0.6657, 0.0139], ["N", 0.8286, 0.0004, 0.0147], ["N", 0.6655, 0.1665, 0.0134], ["N", 0.8332, 0.5002, 0.014], ["N", 0.9964, 0.831, 0.0152], ["N", 0.9996, 0.3324, 0.0133], ["Ga", 0.1667, 0.6662, 0.0578], ["Ga", 0.3334, 0.9997, 0.058], ["Ga", 0.1669, 0.1673, 0.0586], ["Ga", 0.3328, 0.4995, 0.0576], ["Ga", 0.4999, 0.8332, 0.0578], ["Ga", 0.5004, 0.3334, 0.0579], ["Ga", 0.6671, 0.6668, 0.0577], ["Ga", 0.832, 0.0004, 0.0581], ["Ga", 0.6667, 0.1667, 0.0573], ["Ga", 0.8334, 0.5003, 0.0576], ["Ga", 0.9995, 0.8324, 0.0583], ["Ga", 0.9999, 0.333, 0.0572], ["N", 0.0, 0.5, 0.0722], ["N", 0.1667, 0.8333, 0.0722], ["N", 0.0, 0.0, 0.0722], ["N", 0.1667, 0.3333, 0.0722], ["N", 0.3333, 0.6667, 0.0722], ["N", 0.3333, 0.1667, 0.0722], ["N", 0.5, 0.5, 0.0722], ["N", 0.6667, 0.8333, 0.0722], ["N", 0.5, 0.0, 0.0722], ["N", 0.6667, 0.3333, 0.0722], ["N", 0.8333, 0.6667, 0.0722], ["N", 0.8333, 0.1667, 0.0722], ["Ga", 0.0, 0.5, 0.1159], ["Ga", 0.1667, 0.8333, 0.1159], ["Ga", 0.0, 0.0, 0.1159], ["Ga", 0.1667, 0.3333, 0.1159], ["Ga", 0.3333, 0.6667, 0.1159], ["Ga", 0.3333, 0.1667, 0.1159], ["Ga", 0.5, 0.5, 0.1159], ["Ga", 0.6667, 0.8333, 0.1159], ["Ga", 0.5, 0.0, 0.1159], ["Ga", 0.6667, 0.3333, 0.1159], ["Ga", 0.8333, 0.6667, 0.1159], ["Ga", 0.8333, 0.1667, 0.1159], ["N", 0.1667, 0.6667, 0.1302], ["N", 0.3333, 1.0, 0.1302], ["N", 0.1667, 0.1667, 0.1302], ["N", 0.3333, 0.5, 0.1302], ["N", 0.5, 0.8333, 0.1302], ["N", 0.5, 0.3333, 0.1302], ["N", 0.6667, 0.6667, 0.1302], ["N", 0.8333, 1.0, 0.1302], ["N", 0.6667, 0.1667, 0.1302], ["N", 0.8333, 0.5, 0.1302], ["N", 0.0, 0.8333, 0.1302], ["N", 1.0, 0.3333, 0.1302], ["Ga", 0.1667, 0.6667, 0.1739], ["Ga", 0.3333, 1.0, 0.1739], ["Ga", 0.1667, 0.1667, 0.1739], ["Ga", 0.3333, 0.5, 0.1739], ["Ga", 0.5, 0.8333, 0.1739], ["Ga", 0.5, 0.3333, 0.1739], ["Ga", 0.6667, 0.6667, 0.1739], ["Ga", 0.8333, 1.0, 0.1739], ["Ga", 0.6667, 0.1667, 0.1739], ["Ga", 0.8333, 0.5, 0.1739], ["Ga", 0.0, 0.8333, 0.1739], ["Ga", 1.0, 0.3333, 0.1739], ["N", 0.0, 0.5, 0.1882], ["N", 0.1667, 0.8333, 0.1882], ["N", 0.0, 0.0, 0.1882], ["N", 0.1667, 0.3333, 0.1882], ["N", 0.3333, 0.6667, 0.1882], ["N", 0.3333, 0.1667, 0.1882], ["N", 0.5, 0.5, 0.1882], ["N", 0.6667, 0.8333, 0.1882], ["N", 0.5, 0.0, 0.1882], ["N", 0.6667, 0.3333, 0.1882], ["N", 0.8333, 0.6667, 0.1882], ["N", 0.8333, 0.1667, 0.1882], ["Ga", 0.0, 0.5, 0.2318], ["Ga", 0.1667, 0.8333, 0.2318], ["Ga", 0.0, 0.0, 0.2318], ["Ga", 0.1667, 0.3333, 0.2318], ["Ga", 0.3333, 0.6667, 0.2318], ["Ga", 0.3333, 0.1667, 0.2318], ["Ga", 0.5, 0.5, 0.2318], ["Ga", 0.6667, 0.8333, 0.2318], ["Ga", 0.5, 0.0, 0.2318], ["Ga", 0.6667, 0.3333, 0.2318], ["Ga", 0.8333, 0.6667, 0.2318], ["Ga", 0.8333, 0.1667, 0.2318], ["N", 0.1667, 0.6667, 0.2461], ["N", 0.3333, 1.0, 0.2461], ["N", 0.1667, 0.1667, 0.2461], ["N", 0.3333, 0.5, 0.2461], ["N", 0.5, 0.8333, 0.2461], ["N", 0.5, 0.3333, 0.2461], ["N", 0.6667, 0.6667, 0.2461], ["N", 0.8333, 1.0, 0.2461], ["N", 0.6667, 0.1667, 0.2461], ["N", 0.8333, 0.5, 0.2461], ["N", 0.0, 0.8333, 0.2461], ["N", 1.0, 0.3333, 0.2461], ["H", 0.3333, 1.0, 0.2689], ["H", 0.1667, 0.1667, 0.2689], ["H", 0.3333, 0.5, 0.2689], ["H", 0.5, 0.8333, 0.2689], ["H", 0.6667, 0.6667, 0.2689], ["H", 0.6667, 0.1667, 0.2689], ["H", 0.8333, 0.5, 0.2689], ["H", 0.0, 0.8333, 0.2689], ["H", 1.0, 0.3333, 0.2689], ["O", 0.1558, 0.3072, 0.9582], ["Hf", 0.4983, 0.6568, 0.9351], ["O", 0.1513, 0.2604, 0.7184], ["O", 0.847, 0.073, 0.7188], ["O", 0.3265, 0.1669, 0.6654], ["O", 0.2562, 0.1962, 0.8156], ["O", 0.4181, 0.5422, 0.8984], ["O", 0.6659, 0.8244, 0.9581], ["O", 0.5442, 0.0865, 0.727], ["O", 0.2899, 0.3348, 0.774], ["O", 0.2845, 0.8434, 0.7249], ["O", 0.0385, 0.1945, 0.9082], ["In", 0.7465, 0.1412, 0.8204], ["Hf", 0.8382, 0.5072, 0.9329], ["In", 0.4869, 0.3256, 0.9349], ["O", 0.5056, 0.8308, 0.9082], ["O", 0.7938, 0.4601, 0.8465], ["O", 0.0485, 0.9331, 0.9121], ["Hf", 0.3406, 0.024, 0.6962], ["Hf", 0.1455, 0.3189, 0.8094], ["O", 0.73, 0.1506, 0.7742], ["Hf", 0.9268, 0.9351, 0.7058], ["O", 0.2725, 0.9937, 0.8511], ["In", 0.2012, 0.1388, 0.7499], ["O", 0.4908, 0.9854, 0.9588], ["O", 0.8657, 0.3715, 0.9045], ["Hf", 0.9379, 0.1119, 0.8697], ["In", 0.2464, 0.6936, 0.8124], ["Hf", 0.3327, 0.3283, 0.6904], ["O", 0.5906, 0.5509, 0.7856], ["In", 0.6605, 0.0284, 0.6927], ["O", 0.9367, 0.6375, 0.896], ["Hf", 0.9843, 0.4829, 0.8665], ["O", 0.3623, 0.4827, 0.8234], ["O", 0.6886, 0.7152, 0.9046], ["O", 0.9811, 0.9986, 0.7519], ["O", 0.4037, 0.8942, 0.7976], ["O", 0.6138, 0.6694, 0.8466], ["O", 0.892, 0.266, 0.8536], ["In", 0.2832, 0.4881, 0.7481], ["O", 0.3171, 0.216, 0.9041], ["O", 0.1409, 0.5012, 0.893], ["O", 0.983, 0.0107, 0.6668], ["O", 0.5146, 0.2474, 0.7828], ["Hf", 0.8378, 0.04, 0.7666], ["O", 0.4781, 0.3139, 0.848], ["O", 0.8426, 0.1828, 0.6672], ["O", 0.3738, 0.6641, 0.7766], ["O", 0.1199, 0.9545, 0.7132], ["O", 0.5383, 0.8286, 0.7182], ["Hf", 0.9898, 0.4861, 0.7538], ["Hf", 0.6271, 0.8194, 0.8741], ["O", 0.2258, 0.9935, 0.7739], ["Hf", 0.2928, 0.517, 0.8657], ["O", 0.6664, 0.855, 0.6658], ["O", 0.1525, 0.826, 0.9607], ["Hf", 0.4525, 0.3697, 0.8055], ["In", 0.0916, 0.8154, 0.75], ["O", 0.5571, 0.109, 0.8377], ["O", 0.6507, 0.4308, 0.9029], ["O", 0.3562, 0.6688, 0.6694], ["In", 0.1836, 0.6757, 0.6915], ["In", 0.544, 0.6975, 0.8052], ["O", 0.8939, 0.7304, 0.7733], ["Hf", 0.5359, 0.6858, 0.6907], ["O", 0.346, 0.6674, 0.958], ["In", 0.3724, 0.058, 0.8071], ["O", 0.0885, 0.3978, 0.7744], ["Hf", 0.0703, 0.8377, 0.8741], ["Hf", 0.0066, 0.299, 0.6954], ["O", 0.9518, 0.1448, 0.8042], ["Hf", 0.147, 0.1304, 0.935], ["In", 0.6373, 0.2781, 0.8705], ["O", 0.683, 0.3406, 0.6663], ["O", 0.321, 0.1733, 0.9607], ["In", 0.7315, 0.5973, 0.8709], ["O", 0.1404, 0.499, 0.7189], ["O", 0.436, 0.5115, 0.719], ["O", 0.0869, 0.6836, 0.8437], ["O", 0.1654, 0.2956, 0.8572], ["O", 0.2068, 0.8503, 0.6675], ["O", 0.5646, 0.1063, 0.8986], ["In", 0.0117, 0.342, 0.933], ["O", 0.8973, 0.7534, 0.8462], ["O", 0.9839, 0.4915, 0.9581], ["In", 0.7166, 0.6183, 0.7484], ["O", 0.9917, 0.6279, 0.7219], ["O", 0.6683, 0.3552, 0.958], ["O", 0.7897, 0.9832, 0.9011], ["O", 0.7394, 0.9775, 0.8463], ["O", 0.8333, 0.6635, 0.9574], ["O", 0.4869, 0.497, 0.6658], ["In", 0.8528, 0.8444, 0.9346], ["In", 0.3064, 0.8241, 0.9381], ["O", 0.4129, 0.7433, 0.851], ["O", 0.094, 0.6617, 0.7808], ["O", 0.819, 0.4314, 0.7783], ["O", 0.1327, 0.4865, 0.8323], ["O", 0.1705, 0.3371, 0.6661], ["O", 0.6847, 0.4393, 0.7263], ["O", 0.4926, 0.0192, 0.6684], ["O", 0.8298, 0.1751, 0.9569], ["O", 0.0547, 0.0241, 0.8603], ["O", 0.8491, 0.6503, 0.6675], ["Hf", 0.8238, 0.4886, 0.6902], ["O", 0.7432, 0.7507, 0.7135], ["In", 0.6622, 0.0377, 0.9307], ["In", 0.422, 0.9395, 0.8708], ["In", 0.9103, 0.6298, 0.8107], ["O", 0.9907, 0.0051, 0.9629], ["O", 0.858, 0.335, 0.7224], ["O", 0.3703, 0.2038, 0.7195], ["In", 0.4538, 0.8749, 0.7537], ["Hf", 0.2631, 0.1762, 0.8607], ["O", 0.672, 0.8716, 0.7793], ["Hf", 0.6584, 0.2697, 0.7512], ["O", 0.2414, 0.8316, 0.8956], ["O", 0.4968, 0.5009, 0.9584], ["O", 0.0017, 0.4846, 0.6694]]}, "definitions": "The barrier for holes is the channel's valence edge less the insulator's, and that for electrons is the insulator's conduction edge less the channel's. By our own rule, the glass's valence edge passes over one filled level for every 20 anions, which in oxides usually puts it 0.2 to 0.7 eV under the highest, and with nitrogen can put it further. Its conduction edge passes over up to as many empty levels that are spread over fewer than ten atoms.", "run_times": ["r²SCAN and HSE06 on the channel's crystal (4 atoms): 11 s on 16 vCPUs (Intel Xeon).", "melt, quench and vibrations of the glass with PET-MAD, 6 runs (110 atoms): 1,872 to 2,342 s each on 4 vCPUs (AMD EPYC).", "r²SCAN relaxation of the glass in the DFT code, 6 runs (110 atoms): 226 to 699 s each on 16 vCPUs (Intel Xeon).", "levels of the glass in the DFT code, once with HSE06 and twice with dielectric-dependent PBE0, 6 runs (110 atoms): 588 to 1,916 s each on 16 vCPUs (AMD EPYC, Intel Xeon).", "melt and quench of the insulator on the channel with PET-MAD, 10 runs (287 atoms): 1,020 to 1,874 s each on 16 vCPUs (AMD EPYC, Intel Xeon).", "r²SCAN relaxation of the stack in the DFT code, 10 runs (377 atoms): 454 to 1,909 s each on 16 vCPUs (Intel Xeon)."]}